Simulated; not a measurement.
{"formula": "C17H15ClO2S", "space_group": "P-1", "property": "orbital make-up of the electronic states", "method": {"name": "r²SCAN+rVV10, with Löwdin's projections of the states", "program": "our DFT code", "known_error": "In our tests on 61 crystals, our DFT code and VASP agreed within 0.05 eV on a centre and 1 point on a share nine times in ten, but another choice of orbitals often changes a share by 10 to 60% of itself, and typically moves a centre by 0.1 eV, or by 0.3 for an early metal's d and 0.7 for a metal's p."}, "notes": ["Our DFT code projects the states on free atoms' orbitals, made orthogonal by Löwdin's method, and our own script averages over energy, so counts and shares are approximate.", "A shell's centre is the mean energy of the middle 80% of its filled states, over all its element's atoms, and its marks are the means around their 10% and 90% points. Its count includes its share of the bonds, so a formally empty shell has one too.", "What a shell has below the lowest energy that is counted, as in the 2s bands of N, O and F, is left out, so its count can be short.", "Energies are from the valence-band top, and states are counted down to −12 eV. A shell may have gaps between its marks, so its centre is a mean and needn't be a level. Weight in a distant band can pull a mark far out, and the centre too.", "The shares of the highest filled and the lowest empty state are means over any states that are degenerate with them. Those within 0.3 eV can differ, since a flatter band nearby can outweigh that state.", "The rest of the states lies in shells that aren't named, such as most elements' outer s, or in no orbital, as between the atoms.", "The remaining notes are on the crystal's structure and ground state.", "In a crystal of molecules, the gap in r²SCAN+rVV10 was typically 35 to 45% narrower than by G₀W₀ in our tests."], "structure": {"cell": {"a": 5.973, "b": 9.916, "c": 12.549, "alpha": 83.95, "beta": 80.02, "gamma": 84.72}, "sites": [["C", "2i", -0.0094, 0.2756, 0.495], ["C", "2i", 0.0026, 0.0591, 0.2819], ["C", "2i", 0.0412, 0.817, 0.5752], ["C", "2i", 0.038, 0.6468, 0.0718], ["C", "2i", 0.0489, 0.1317, 0.0696], ["C", "2i", 0.1013, 0.1632, 0.3263], ["C", "2i", 0.1707, 0.7059, 0.4014], ["C", "2i", 0.1749, 0.815, 0.9303], ["C", "2i", 0.1857, 0.977, 0.6458], ["C", "2i", 0.1842, 0.2968, 0.925], ["C", "2i", 0.1836, 0.3485, 0.4612], ["C", "2i", 0.2189, 0.7019, 1.0005], ["C", "2i", 0.2281, 0.1845, 0.9968], ["C", "2i", 0.2923, 0.2376, 0.2952], ["C", "2i", 0.3349, 0.3304, 0.3638], ["C", "2i", 0.3555, 0.0752, 0.646], ["C", "2i", 0.4601, 0.5884, 0.6685], ["H", "2i", 0.1141, 0.6315, 0.3558], ["H", "2i", 0.1882, 0.8017, 0.3501], ["H", "2i", 0.2181, 0.4217, 0.5138], ["H", "2i", 0.3138, 0.8629, 0.8765], ["H", "2i", 0.3217, 0.3394, 0.867], ["H", "2i", 0.2978, 0.142, 0.7106], ["H", "2i", 0.3418, 0.6711, 0.4177], ["H", "2i", 0.322, 0.6442, 0.7186], ["H", "2i", 0.3913, 0.6571, 1.0006], ["H", "2i", 0.3992, 0.1365, 0.9938], ["H", "2i", 0.3854, 0.135, 0.5675], ["H", "2i", 0.4058, 0.2236, 0.2194], ["H", "2i", 0.3954, 0.5623, 0.5977], ["H", "2i", 0.5178, 0.0227, 0.6607], ["H", "2i", 0.5016, 0.4932, 0.716], ["O", "2i", 0.2162, 0.9017, 0.5585], ["O", "2i", 0.3582, 0.9615, 0.1502], ["S", "2i", 0.1045, 0.984, 0.1604], ["Cl", "2i", 0.0949, 0.5054, 0.1599]], "relaxed_in": "r²SCAN+rVV10", "starting_structure": "a measured one from the Crystallography Open Database"}, "values": {"filled_shells": {"C 2p": {"electrons_per_atom": 2.8, "centre_eV": -4.74, "lower_mark_eV": -8.8, "upper_mark_eV": -1.0}, "H 1s": {"electrons_per_atom": 0.7, "centre_eV": -5.19, "lower_mark_eV": -8.8, "upper_mark_eV": -3.2}, "O 2p": {"electrons_per_atom": 4.4, "centre_eV": -3.92, "lower_mark_eV": -8.0, "upper_mark_eV": -0.6}, "S 3p": {"electrons_per_atom": 2.7, "centre_eV": -5.02, "lower_mark_eV": -8.5, "upper_mark_eV": -0.7}, "Cl 3p": {"electrons_per_atom": 5.0, "centre_eV": -3.32, "lower_mark_eV": -6.6, "upper_mark_eV": -1.6}}, "shares_within_0.3_eV_of_the_valence_band_top_percent": {"C 2p": 56, "O 2p": 23, "S 3p": 10, "H 1s": 3, "Cl 3p": 2, "the rest": 6}, "shares_within_0.3_eV_of_the_conduction_band_bottom_percent": {"C 2p": 83, "H 1s": 3, "O 2p": 2, "S 3p": 2, "Cl 3p": 1, "the rest": 9}, "shares_of_the_highest_filled_state_percent": {"C 2p": 80, "O 2p": 8, "H 1s": 4, "S 3p": 4, "Cl 3p": 1, "the rest": 3}, "shares_of_the_lowest_empty_state_percent": {"C 2p": 79, "H 1s": 7, "O 2p": 4, "S 3p": 2, "Cl 3p": 1, "the rest": 7}}, "ground_state": {"method": "r²SCAN+rVV10", "program": "our DFT code", "energy_above_hull_meV_per_atom": 207, "magnetic_order": "none"}, "run_times": {"this_property": ["Our DFT code, r²SCAN+rVV10 single point with density of states (72 atoms, 45 k-points, 300-point k-mesh for the density of states): 2.5 min on 16 vCPUs (AMD EPYC)."]}}